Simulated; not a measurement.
{"film": "amorphous In–Ga–Zn oxide (In:Ga:Zn = 2:3:1)", "defect": "one H in an oxygen vacancy", "method": "Plane-wave PAW DFT in VASP 6.6.1, with the potentials In_d, Ga_d_GW, Zn, O and H, at 450 eV, in a periodic amorphous cell of about 72 metal atoms, made self-consistent at the one k-point (¼, ¼, ¼). Each run begins with a rough one in PBEsol, which in a charged cell gives a BRMIX warning, as it starts from neutral atoms. Every run is a single point at a structure that r²SCAN relaxed in our DFT code, in a cell that a learned potential had quenched. A defect's structure is a minimum from a search about one site. It needn't be the lowest there, nor its charge the stable one. The cell has one defect for about 100 O, and a uniform background cancels any charge. Its O are matched to the perfect film's by the least movement, which also names any vacant site, and a distance from the defect is from the nearest of that site and its H. r²SCAN and LAK are meta-GGAs, and HSE06 is a screened hybrid. A shift is a core electron's binding energy, as XPS sees it, less its element's mean in the perfect cell. An initial-state shift has no hole, and is that of the depth of r²SCAN's 1s level, for the metals too. A shift with the hole comes from the cost in total energy of taking an electron from one atom's O 1s, In 3d, Ga 2p or Zn 2p shell and out of the cell, while the valence electrons relax, without spin, and the atoms and the other core electrons are held. That cost less the 1s level's depth is set against its mean over eight O, or two atoms of that metal, drawn at random from the perfect cell, and the difference is added to the initial-state shift. A defect's cell is aligned with the perfect one on the levels of the half of the atoms that lie furthest from the defect. The atoms described are any hydroxyl's O, the nearest metal to any H on metal and, where electrons are trapped, the nearby metal or pair of metals whose spheres gain most s electrons in r²SCAN. Beside an H, those must also match the metals that hold the electrons in our DFT code. If that leaves no O or no metal, the most changed one is added, which is that within 4 Å whose 1s level the defect moves most, up or down. In, Ga and Zn count as bonded to O within 2.65, 2.35 and 2.5 Å, and to H within 2.45, 2.2 and 2.25, and H to O within 1.3.", "film's_making": "The film is modelled by 8 cubic, periodic and stoichiometric cells of 174 atoms, with no surface and no hydrogen of their own. A learned potential cooled each from a melt, at 10 K/ps from 1,900 to 700 K, at no pressure. r²SCAN relaxed the cells to zero pressure, though a cube keeps a shear stress of about 1 GPa, and aged them: it put a vacancy (neutral, and +2) or a proton at each O, or a hydride beside each metal atom, relaxed, undid that and relaxed again, and kept any form that was over 0.04 eV lower with no O–O or metal–metal bond. A wider search can still find lower ones. A sputtered or ALD film isn't made so, and its structure may differ.", "known_errors": "An initial-state shift can have the wrong sign beside a defect: in our first 450 or so defects, r²SCAN's hole added 0.4 to 1.0 eV at a hydroxyl, and took 0.3 to 1.0 eV from a metal with trapped electrons, 0.2 ± 0.1 from a hydride's metal and 0.1 ± 0.2 from an O beside a vacancy. Beside a charged defect that was alone, with no free carriers, the shifts would be roughly 0.2 eV higher for each positive charge and lower for each negative one, which can be 100% of them, and that isn't added. The few drawn atoms leave the zero of the shifts with a hole unsure by about 0.04 eV, or 8% of a shift of 0.5 eV. In five defects' cells, a cutoff of 600 eV or four k-points moved r²SCAN's shifts by at most 0.01 eV, or 2% of their mean size. Between gases, such shifts were within about 5% of those of PySCF with all electrons, though each metal had only two or three gases. No larger cell was tried, and no second code has repeated a film.", "lab_check": "Against hydroxyls' measured O 1s shifts in eight crystalline hydroxides and oxyhydroxides, r²SCAN's were 14% (0.16 eV) off on average, mostly too small, which passes our bar of 25%. LAK's and HSE06's were 12% off. In amorphous InGaZnO₄, ZnGa₂O₄ and ZnAl₂O₄, seven separations of O 1s from a metal's line, less the same in that metal's own oxide, were 92% (0.23 eV) off in r²SCAN, which misses that bar, though the sources themselves scatter by 0.1 to 0.3 eV. The shifts of metal–metal bonds in GaSe and InSe had the right sign and were 33% too small, but are too few for a test. No shift at a vacancy or a hydride was checked.", "series": "XPS shifts: single H atoms in oxygen vacancies in amorphous In–Ga–Zn oxide (In:Ga:Zn = 2:3:1)", "cell": {"name": "cell 1, site 162", "atoms_with_no_defect": "In24 Ga36 Zn12 O102", "side_Å": 13.03, "film's_density_g/cm³": 5.81}, "charge": "+1", "hydrogen_is": "H on metal", "metals_about_the_vacant_site_in_the_perfect_film": "InGa2", "atoms_within_4_Å_of_the_defect_or_described_below,_by_their_numbers_in_this_cell,_xyz_in_Å": "the vacant site: 0.07 0.03 -0.24; H 173: 0.00 0.00 0.00; Ga 37: 0.62 1.02 1.08; In 15: 0.84 -1.79 -0.70; O 110: -1.15 -1.97 -1.41; O 144: 0.05 2.43 -1.42; O 132: 1.63 -0.26 2.13; O 135: 1.26 -0.76 -2.60; O 79: 2.68 -0.85 -0.33; Ga 27: 0.47 1.13 -2.75; O 126: -0.85 1.79 1.94; O 128: -2.83 0.03 -0.10; Ga 43: -2.29 -0.53 -1.81; O 78: 1.89 2.22 0.53; O 165: -1.32 0.69 -2.80; Ga 38: -2.55 1.16 1.38; O 116: -1.35 -1.27 2.71; O 164: 0.93 -3.04 0.98; O 138: 2.38 1.56 -2.45; Ga 58: 3.19 -0.05 -1.93; Ga 42: 3.35 -0.26 1.29; In 21: 0.46 -2.28 2.82; Ga 47: 1.84 3.13 -1.30; In 17: -1.92 3.22 -1.60", "atoms": [{"line": "O 1s of atom 78", "is": "the most changed O within 4 Å", "neighbours_(and_how_many_O_each_metal_has)": "Ga at 1.84 Å (3 O), Ga at 1.89 Å (4 O), Ga at 2.04 Å (6 O)", "from_the_defect_Å": 2.95, "in_the_perfect_film": "Ga at 1.85 Å (4 O), Ga at 1.89 Å (4 O), Ga at 1.90 Å (5 O)", "moved_from_there_Å": 0.1, "initial-state_shift_in_r²SCAN_eV": -0.07, "of_which_the_change_from_the_perfect_film_eV": -0.36, "shift_with_the_hole_eV": {"r²SCAN": 0.06, "LAK": 0.09, "HSE06": 0.04}}, {"line": "Ga 2p of atom 37", "is": "the nearest metal to an H on metal", "neighbours": "O at 1.84, 1.87 and 1.94 Å; H at 1.61 Å; nearest metal Ga at 2.96 Å", "from_the_defect_Å": 1.61, "in_the_perfect_film": "O at 1.83, 1.85, 1.86 and 1.90 Å; nearest metal Ga at 2.97 Å", "moved_from_there_Å": 0.14, "initial-state_shift_in_r²SCAN_eV": 0.37, "of_which_the_change_from_the_perfect_film_eV": 0.12, "shift_with_the_hole_eV": {"r²SCAN": 0.18, "LAK": 0.21, "HSE06": 0.17}}], "other_atoms_within_4_Å": {"columns": "the atom (and its neighbours), its distance from the defect in Å, its initial-state shift in r²SCAN, and the change in that from the perfect film, in eV", "rows": ["In 15 (5 O and 1 H, was 6 O) 2.03 0.70 0.43", "O 110 (InGa2) 2.62 0.29 0.23", "O 144 (InGa2) 2.67 -0.39 -0.18", "O 132 (InGa2Zn) 2.69 0.24 -0.17", "O 135 (InGa3) 2.76 0.68 0.05", "O 79 (InGa2) 2.76 0.05 -0.02", "Ga 27 (5 O) 2.76 -0.14 -0.16", "O 126 (Ga3) 2.77 0.72 -0.14", "O 128 (InGa2) 2.83 0.14 -0.15", "Ga 43 (4 O) 2.88 0.38 0.40", "O 165 (InGa2) 2.98 -0.12 -0.18", "Ga 38 (4 O) 3.13 0.34 0.05", "O 116 (In3) 3.28 -0.52 -0.09", "O 164 (In2Ga) 3.33 0.27 0.02", "O 138 (Ga3Zn) 3.54 0.14 -0.24", "Ga 58 (5 O) 3.55 -0.66 -0.13", "Ga 42 (4 O) 3.60 -0.07 -0.08", "In 21 (6 O) 3.66 -0.09 -0.05", "Ga 47 (6 O, was 5 O) 3.72 -0.32 -0.44", "In 17 (5 O) 3.99 0.38 -0.09"]}, "initial-state_shifts_in_r²SCAN_of_the_cell's_101_O": {"mean_change_from_the_perfect_film_of_the_12_within_4_Å_eV": -0.1, "greatest_eV": {"here": 1.12, "at_the_same_sites_in_the_perfect_film": 1.22}, "number_over_+0.8_eV": {"here": 2, "at_the_same_sites_in_the_perfect_film": 3}}, "rough_addition_to_the_shifts_beside_the_defect_if_it_were_alone,_with_no_background_or_free_carriers,_as_a_point_charge_in_the_film's_calculated_static_permittivity_eV": 0.2, "mean_seconds_for_one_hole_on_16_vCPUs,_with_the_last_two_starting_from_r²SCAN's_orbitals": {"the start in PBEsol": 318, "r²SCAN": 480, "LAK": 642, "HSE06": 3321}, "run_times": ["r²SCAN ground state, with core levels and field gradients, in VASP, 2 runs (174 atoms): 530 to 930 s each on 16 vCPUs (AMD EPYC, Intel Xeon).", "single points with a core hole in r²SCAN, then LAK, then HSE06, in VASP, 2 runs (174 atoms): 4,291 to 5,234 s each on 16 vCPUs (AMD EPYC).", "LAK ground state, with core levels and field gradients, in VASP (174 atoms): 971 s on 16 vCPUs (AMD EPYC).", "HSE06 ground state, with core levels and field gradients, in VASP (174 atoms): 3,642 s on 16 vCPUs (AMD EPYC)."]}